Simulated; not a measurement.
{"formula": "Mg2VO4", "space_group": "I4_1/amd", "property": "vacancy", "of": {"defect": "V vacancy", "charge": 0}, "method": {"name": "r²SCAN+U (U = 1 eV on V) supercell, relaxed in a fixed cell", "program": "dft", "known_error": ""}, "notes": ["Only the neutral defect was calculated, though in a crystal with a gap a charged one may cost less.", "The remaining notes are on the crystal's structure and ground state.", "A real form can lie above another if it is made at high pressure or temperature. DFT can also misrank two forms, as r²SCAN puts rutile above anatase, and hcp Co above bcc.", "r²SCAN+U can choose the wrong magnetic order, or give one to a crystal that really has none.", "A U can give moments to a compound with one d electron that really has none, as it does the metal SrVO₃, and VO₂, whose ions really pair."], "caution": "Some of these results are doubtful; see the notes after them.", "structure": {"origin_choice": 2, "cell": {"a": 5.84, "c": 8.467}, "sites": [["Mg", "8c", 0, 0, 0], ["V", "4b", 0, 0.25, 0.375], ["O", "16h", 0, 0.0018, 0.2454]], "relaxed_in": "r²SCAN+U (U = 1 eV on V)", "starting_structure": "a calculated one from the Materials Project"}, "values": {"formation_energy_with_its_atom_put_in_its_element_eV": null, "element_as": null, "change_of_net_moment_muB": null}, "ground_state": {"method": "r²SCAN+U", "program": "dft", "energy_above_hull_meV_per_atom": 43, "magnetic_order": "ferromagnetic", "kind_of_order_is_decided_in_this_method": false}, "notes_on_the_results": {"notes": ["Those differ slightly, which adds to the error of any difference between the runs, and can by itself fail a check.", "Its energy isn't settled. It changes how the orbitals are filled over 5.4 Å away, so the supercell has left the crystal's state. In a supercell of 84 atoms that repeats every 10.2 Å, the calculation gave 6.95 eV for the vacancy, against V's fitted energy. The vacancy is set against the supercell relaxed without it, which lies 0.05 eV above the undistorted crystal. The cell's net moment changed by −5.00 μB. A lone vacancy's energy in this crystal may be very different, so nothing here counts as a value. A learned potential (PET-OMat) gave DFT its first guess. Four further starting structures for DFT had a new bond or two between the vacancy's anions, or one anion moved into the empty site. Those gave no clearly lower form.", "The remaining notes are on the crystal's structure and ground state.", "Another structure of this formula, one built by analogy in space group Imma, lies 29 meV per atom below the crystal.", "The magnetic order is undecided, since the lowest states are too close to rank with confidence.", "The gap depends on the order: in r²SCAN+U and on the same k-points, another state, with opposed spins and no net moment, has a gap that is 0.11 eV wider."]}, "run_times": {"this_property": ["The learned potential PET-OMat, relaxations of a supercell with a vacancy (83 atoms, 1 defect position): 84 s on 16 vCPUs (AMD EPYC).", "r²SCAN+U relaxation in a fixed cell (83 atoms, 18 k-points, spin-polarised, 16 steps): 64 min on 16 vCPUs (AMD EPYC).", "r²SCAN+U relaxation in a fixed cell, 18 runs (18 k-points, spin-polarised): from 8.4 min (83 atoms, 17 steps) to 25 min (83 atoms, 21 steps) on 16 vCPUs, summing to 4.2 h.", "r²SCAN+U relaxation in a fixed cell (83 atoms, 18 k-points, spin-polarised, 20 steps): 39 s on one H100 GPU.", "r²SCAN+U single point, 2 runs (14 atoms, spin-polarised): 23 s (108 k-points) and 29 s (384 k-points) on 4 vCPUs.", "r²SCAN+U single point, 3 runs (4×4×4 k-mesh, spin-polarised): from 5.1 min (83 atoms) to 8.8 min (84 atoms) on 16 vCPUs, summing to 19 min.", "Together these used 89 vCPU-hours and 39 s of an H100.", "Its runs, timed or not, include those on the perfect crystal, but not any shared ones behind its element's energy."]}}